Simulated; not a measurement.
{"material": "amorphous Al₃₉Zr₃₉Ga₁₇Ti₅ oxide", "nominal_atomic_percent": {"Al": 14.34, "Ga": 6.25, "O": 63.24, "Ti": 1.84, "Zr": 14.34}, "how_its_cells_were_made": "The learned potential PET-MAD-S 1.6 cooled 6 melts of about 99 atoms (starting temperature 3300 to 4300 K) at 72 to 96 K/ps, with its pressure corrected to DFT's, to 45% of their starting temperature, and then to 300 K in a few ps. VASP, in r²SCAN+rVV10 without spin, then relaxed each glass's atoms and volume at 0 K. Springs kept the hot anions from pairing. So fast a quench leaves more disorder than a real glass has, and the composition may really crystallise or unmix.", "cell": "Number 2 of 6. One cell's values scatter about the glass's.", "atoms_in_the_cell": {"Al": 14, "Ga": 6, "O": 62, "Ti": 2, "Zr": 14}, "structure": {"method": "A learned potential's quench, last relaxed in r²SCAN+rVV10 by our DFT code.", "cubic_cell_side_angstrom": 10.622, "positions_angstrom": {"Al": [[8.26, 6.28, 7.15], [0.75, 1.15, 4.76], [7.54, 6.57, 10.2], [0.59, 6.02, 8.37], [9.57, 8.38, 9.17], [9.89, 0.74, 7.45], [1.13, 1.54, 9.94], [2.46, 5.54, 3.0], [9.58, 4.02, 0.11], [2.5, 0.84, 7.56], [1.86, 7.74, 10.42], [5.55, 2.1, 4.57], [9.59, 1.39, 0.87], [3.75, 2.83, 2.13]], "Ga": [[10.28, 3.3, 3.14], [0.47, 6.86, 5.15], [9.38, 4.12, 5.84], [6.69, 3.01, 1.65], [2.05, 4.59, 0.18], [6.23, 9.0, 6.31]], "O": [[2.94, 9.08, 0.08], [8.09, 8.27, 10.2], [2.06, 0.83, 5.83], [9.68, 6.93, 8.11], [8.84, 5.66, 0.21], [4.15, 6.11, 2.93], [4.63, 0.67, 4.94], [2.3, 2.8, 10.31], [6.7, 1.76, 3.08], [9.0, 7.51, 2.44], [5.52, 3.5, 5.84], [8.87, 3.26, 4.35], [10.42, 4.4, 1.7], [7.02, 1.62, 5.68], [5.0, 2.79, 0.8], [5.63, 3.97, 8.54], [3.11, 1.25, 2.11], [9.71, 1.6, 2.65], [3.4, 9.24, 3.11], [2.81, 4.96, 4.72], [3.28, 0.82, 9.27], [9.87, 0.78, 5.64], [8.07, 4.45, 7.1], [8.45, 1.63, 8.0], [8.43, 0.2, 0.28], [4.63, 3.3, 3.59], [4.36, 7.77, 8.7], [3.61, 4.86, 9.78], [1.36, 5.71, 6.77], [8.24, 2.88, 0.72], [9.25, 9.86, 8.27], [0.82, 6.11, 3.44], [6.45, 6.22, 4.2], [0.84, 0.92, 8.27], [0.82, 8.46, 2.05], [9.91, 8.34, 4.72], [7.42, 7.55, 6.27], [9.44, 5.97, 5.59], [6.47, 8.12, 2.56], [2.56, 4.11, 1.96], [5.94, 10.02, 0.01], [3.18, 9.75, 7.44], [10.27, 2.46, 10.22], [4.35, 5.86, 6.84], [0.64, 0.45, 0.64], [6.61, 4.77, 2.11], [1.93, 6.38, 0.96], [6.19, 9.64, 8.01], [1.87, 8.08, 5.52], [4.59, 8.39, 5.74], [0.45, 4.94, 9.76], [3.04, 2.66, 7.48], [1.0, 10.48, 3.6], [5.92, 6.57, 0.27], [1.87, 7.21, 8.73], [7.24, 9.68, 4.91], [1.05, 2.84, 4.31], [8.59, 9.95, 2.84], [0.12, 3.34, 6.78], [7.1, 6.29, 8.56], [5.92, 1.53, 8.76], [0.09, 7.91, 10.39]], "Ti": [[10.3, 9.2, 3.18], [5.8, 6.32, 2.22]], "Zr": [[3.33, 9.87, 4.94], [2.27, 10.18, 1.79], [3.06, 7.5, 7.01], [5.08, 5.89, 8.89], [7.38, 9.29, 1.23], [4.86, 5.12, 4.89], [4.38, 9.7, 9.26], [8.22, 0.99, 4.21], [10.43, 6.54, 1.49], [7.43, 0.2, 9.09], [7.81, 7.8, 4.24], [6.83, 2.84, 7.34], [1.93, 3.71, 6.14], [4.21, 2.76, 9.46]]}}, "density": {"method": "The volume that VASP's r²SCAN+rVV10 gave after the learned potential's quench.", "known_error": "It was 4% from the measured density (root mean square) in 45 oxide glasses and dense films.", "g_per_cm3": 4.38}, "thermal_conductivity": {"method": "Calculated by the harmonic theory of Allen and Feldman, in r²SCAN+rVV10 without spin, by our plane-wave PAW DFT code. That relaxed the cell's atoms again at its volume, to 0.003 eV/Å, and found its force constants by perturbation theory, at 500 eV and Γ. They were interpolated to 4×4×4 wavevectors, with the long-ranged forces of the Born charges. A mode's diffusivity sums its couplings to the others by the heat flux, and we gave that sum's delta function a Gaussian's standard deviation of 1.3 meV, which is four spacings of the lower half of the modes. The modes have Bose–Einstein statistics, and the structure is frozen at every temperature. Anharmonicity, the long free paths of sound waves, any electrons' heat and a film's interfaces are left out.", "known_error": "It usually reads low, and it failed its check on films. For about 55 bulk oxide glasses at room temperature, it gave a median 0.8 of the measured value, and 0.65 to 1.1 for eight in ten. About a quarter of those were measured as diffusivities, which we multiplied by our own heat capacities. For 19 oxide and nitride films the median was 0.8 too, but that range was 0.5 to 1.6, and it predicted the changes between one laboratory's films no better than assuming none. In–Zn and In–Ga–Zn oxides read 0.45 to 0.75, and no oxide of Hf or Zr could be checked. Other temperatures are nearly unchecked, and the cold values can be much lower still, as Si₃N₄'s was at 100 K.", "cautions": ["Some of these results are doubtful; see the notes after them."], "at_300_k_w_per_m_k": 1.0, "along_x_y_and_z_at_300_k_w_per_m_k": [1.04, 0.967, 1.01], "by_temperature_w_per_m_k": {"100 K": 0.478, "150 K": 0.679, "200 K": 0.824, "250 K": 0.927, "300 K": 1.0, "400 K": 1.1, "500 K": 1.15, "600 K": 1.18}, "notes_on_the_results": {"cautions": ["In this cell, some interpolated modes away from Γ are imaginary, and are left out."]}}, "dielectric_response": {"method": "Perturbation theory in r²SCAN+rVV10 by our DFT code, on a shifted 2×2×2 mesh, with the ions' part from the harmonic modes at Γ. One soft mode can dominate that part in a cell.", "known_error": "These weren't themselves checked against measurements. In 356 oxide cells both constants were a median 2% above those of a method in VASP, whose static constant erred by about 25% against measured oxides. That one was 1.6 to 1.8 times too high for five of nine films with much La or Zr, and only 0.4 to 0.6 of the four highest measured constants, those of Nb₂O₅, SrTa₂O₆, LaLuO₃ and a bismuth borate.", "electronic_dielectric_constant": 3.72, "static_dielectric_constant": 28.0, "mean_born_charges_e": {"Al": 2.93, "Ga": 2.99, "O": -2.19, "Ti": 4.05, "Zr": 4.93}}, "run_times": ["r²SCAN+rVV10 relaxation, perturbation theory with a field and Allen–Feldman sums in our DFT code (98 atoms): 500 s on 16 vCPUs (AMD EPYC)."]}